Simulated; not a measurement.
{"formula": "ReTe2", "space_group": "P-1", "property": "refractive index and optical absorption", "method": {"name": "r²SCAN+rVV10 by independent particles, moved to HSE06's gap, without excitons, local fields, phonons or spin–orbit coupling", "program": "dft", "known_error": "In our tests on 54 crystals with direct gaps over 1.2 eV, it missed the refractive index measured below the gap by 3% on average, while Abbe numbers were about a quarter too high, and absorption near the edge was often only half the measured."}, "notes": ["Local fields would lower the index and the absorption most for light polarised perpendicular to its layers. In our tests on four layered semiconductors, that index less the one within the layers was 0.2 to 0.6 too high, so a large birefringence may be half the real one, and a small one many times too small or of the wrong sign. If p, d or f levels of Re and Te form a band edge, spin–orbit coupling mixes them, which can brighten a weak or forbidden transition, though not one that parity forbids, and can shrink the spread between polarisations.", "Coordinates of k are in the reciprocal axes of the conventional cell.", "The remaining notes are on the crystal's structure and ground state.", "Without spin–orbit coupling, a narrow gap in r²SCAN+rVV10 of a compound of Sb, Te, Hg or Tl can be too wide as well as too narrow."], "caution": "Some of these results are doubtful; see the notes after them.", "values": {"refractive_index_at_long_wavelengths": 3.77, "electronic_permittivity": 14.2, "refractive_index_at_589_nm": 4.63, "refractive_index_at_589_nm_by_polarisation": {"nearly perpendicular to the ab plane": 3.77, "at 52° from a": 4.89, "at 24° from b": 5.14}, "birefringence_at_long_wavelengths": 0.635, "birefringence_at_589_nm": 1.372, "abbe_number": null, "onset_of_direct_absorption_at_1_per_μm_eV": 1.3, "onset_above_band_gap_eV": 0.42, "onset_of_direct_absorption_at_10_per_μm_eV": 1.75, "direct_absorption_at_589_nm_per_μm": 25, "efficiency_of_an_ideal_solar_cell_0.5_μm_thick_by_direct_absorption_percent": 20.5}, "structure": {"cell": {"a": 7.038, "b": 7.18, "c": 7.359, "alpha": 92.04, "beta": 104.47, "gamma": 118.98}, "sites": [["Re", "2i", 0.0133, 0.202, 0.0043], ["Re", "2i", 0.4287, 0.1787, 0.01], ["Te", "2i", 0.2209, 0.8366, 0.744], ["Te", "2i", 0.2505, 0.1168, 0.2946], ["Te", "2i", 0.2528, 0.6362, 0.1875], ["Te", "2i", 0.2782, 0.394, 0.785]], "relaxed_in": "r²SCAN+rVV10", "starting_structure": "a calculated one from the Alexandria database"}, "ground_state": {"method": "r²SCAN+rVV10", "program": "dft", "energy_above_hull_meV_per_atom": 57, "magnetic_order": "none"}, "notes_on_the_results": {"notes": ["Every transition is moved up by 0.33 eV, which makes the least direct gap 1.10 eV, as in HSE06. The band gap in HSE06 is 0.89 eV, and without phonons nothing is absorbed between the two.", "The transition across r²SCAN+rVV10's least direct gap, at a point near k = (0.24, −0.34, 0.1), is weak: its Kane energy 2|p|²/m is 0.04 eV, as a mean over polarisations. The first transition at that point whose mean Kane energy is 1 eV or more lies 2.12 eV higher.", "Some polarisation reaches 1 per μm at 1.27 eV, and at 1.37 eV all of them do, a spread of 0.10 eV. The first polarisation lies at 43° from c and the last at 36° from c, 72° apart.", "Up to 8 eV, the mean ε₂, smoothed by 0.1 eV, has a peak of 17 at 4.2 eV.", "Light of 589 nm lies above the direct gap, so the index there is the real part of a complex one, which we haven't tested and which can change fast with the wavelength. The mean index doesn't rise from 656 nm to 486, where it is 4.55 and 4.08, so it has no Abbe number.", "Sunlight (AM1.5G) offers 52.1 mA/cm² above the band gap of 0.89 eV, of which a film 500 nm thick on a mirror, with no reflection at its front, absorbs 37.7 by direct transitions. With only the radiative loss of a perfect absorber with that gap, a film's efficiency would be 20.5%.", "Spin–orbit coupling, which is left out, narrows the least direct gap by 0.09 eV, and may move the onsets by as much.", "The onsets share the error of HSE06's gap. In our tests on 27 semiconductors to which it gave under 1 eV, HSE06 missed the measured gap by 0.2 eV on average."]}, "run_times": {"this_property": ["HSE06 single point with band energies (12 atoms, 60 k-points, bands at 9 k-points): 47 s on 32 vCPUs (AMD EPYC).", "HSE06 single point (12 atoms, 60 k-points): 2.3 min on 32 vCPUs (AMD EPYC).", "r²SCAN+rVV10 single point with independent-particle optics, 2 runs (12 atoms, 120 k-points): 31 s (1 k-point for the optics, 39 empty bands) and 9.8 min (77 empty bands, k·p interpolation between the k-points) on 16 vCPUs (AMD EPYC).", "Together these used 4.4 vCPU-hours."]}}